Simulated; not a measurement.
{"formula": "Ti2InC", "space_group": "P6_3/mmc", "property": "the elastic constants, and the bulk, shear and Young's moduli, in a hybrid", "method": {"name": "small strains in a hybrid, starting from the crystal as relaxed in B3LYP", "program": "dft", "run_in": "B3LYP", "as_run": ["The DFT code strained the relaxed crystal in B3LYP. Its stresses are corrected for a coarse k-mesh by runs of r²SCAN. r²SCAN has next to no gap there, so that correction is rough. With unscreened exchange a metal's shear constants may be further off."], "in_general": "The crystal is strained slightly along each independent direction, in the hybrid that relaxed it and its own magnetic order. Each cell's atoms are relaxed on a coarse k-mesh, and r²SCAN's change of stress on a fine one corrects for that, except in a magnetic or correlated insulator, or where a strain nearly closes r²SCAN's gap. The moduli are Hill's means at 0 K. The DFT code relaxes the crystal and each strained cell's atoms, and gives the stresses. Our own scripts combine them and fit the constants.", "caveats": ["Those differ slightly, which adds to the error of any difference between the runs, and can by itself fail a check."]}, "caution": "Some of these results are doubtful; see the notes after them.", "values": {"bulk_modulus_in_GPa": 131, "shear_modulus_in_GPa": 99, "Young's_modulus_in_GPa": 237}, "structure": {"cell": {"a": 3.153, "c": 14.224}, "sites": [["Ti", "4f", "1/3", "2/3", 0.5773], ["In", "2c", "1/3", "2/3", 0.25], ["C", "2a", 0, 0, 0]], "relaxed_in": "B3LYP", "starting_structure": "a calculated one from the Materials Project"}, "notes_on_the_results": {"notes": ["The DFT code strained the relaxed crystal in B3LYP. Its stresses are corrected for a coarse k-mesh by runs of r²SCAN. r²SCAN has next to no gap there, so that correction is rough. With unscreened exchange a metal's shear constants may be further off.", "Elastic constants in GPa (atoms relaxed under strains of about 2%, x along a and y in the plane of a and b): C₁₁ = 294, C₁₂ = 68.7, C₁₃ = 51.2, C₃₃ = 251, C₄₄ = 83.0.", "A polycrystal, by Hill's mean: bulk modulus 131 GPa, shear modulus 99.1 GPa, Young's modulus 237 GPa, Poisson's ratio 0.20.", "With 162 k-points on the coarse mesh in place of 128, the bulk and shear moduli are 131 and 100 GPa, and single strains' stiffnesses move by up to 3%.", "Held at the hybrid's lattice and not its own, and with its atoms relaxed, r²SCAN gives a bulk modulus of 126 GPa and a shear modulus of 101 GPa."], "on_the_method": {"caveats": ["With 162 k-points on the coarse mesh in place of 128, the bulk and shear moduli are 131 and 100 GPa, and single strains' stiffnesses move by up to 3%."]}}, "run_times": {"this_calculation": ["r²SCAN relaxation in a fixed cell for the elastic constants, 5 runs (8 atoms, 2,205 k-points): from 12 s (3 steps) to 73 s (5 steps) on 16 vCPUs, summing to 3.0 min.", "B3LYP relaxation in a fixed cell for the elastic constants, 4 runs (8 atoms, 128 k-points): from 54 s to 2.9 min (both of those: 4 steps) on 16 vCPUs, summing to 7.5 min.", "r²SCAN single point for the elastic constants, 8 runs (8 atoms): from 5 s (128 k-points) to 7 s (162 k-points) on 4 vCPUs, summing to 48 s.", "r²SCAN single point for the elastic constants, 2 runs (8 atoms, 2,205 k-points): 11 to 20 s each on 4 vCPUs.", "r²SCAN single point for the elastic constants, 2 runs (8 atoms, 2,205 k-points): 13 to 14 s each on 16 vCPUs (AMD EPYC).", "B3LYP single point for the elastic constants, 4 runs (8 atoms, 162 k-points): 24 to 94 s each on 16 vCPUs, summing to 4.1 min.", "Together these used 4.1 vCPU-hours."]}}